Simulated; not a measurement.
{"material": "Rh(001) on TiO₂(100) (rutile structure)", "family": "metal films on oxides and halides", "design": {"metal": "Rh(001)", "substrate": "TiO2(100)"}, "interface": "Rh(001) on TiO₂(100) (rutile structure)", "metal_structure": "fcc", "model": "A clean film on a clean face, at 0 K. It is strained to a common cell with at least six of its atoms to a layer, and never to a smaller one or a multiple of that, even where the two lattices match, so it usually meets the face at many different sites. The work of adhesion is the work to part them, or twice the metal's surface energy if that is less. The contact angle follows from it by the Young–Dupré equation.", "method": "r²SCAN+rVV10 with PAW, in the DFT code. The film was then moved to a slab of eight layers, relaxed beforehand in the face's smallest cell. The work to part, the DFT structure and the distances are on those eight layers, and the ceramic's surface energy is on four. Each material's crystal, the ceramic's surface energy, the metal's and an insulator's band edges were calculated once beforehand, and aren't among this design's timed runs. The crystals and edges are from the DFT code, and a surface energy whose method isn't given above is from the DFT code.", "check_against_measurements": {"summary": "The work of adhesion was compared with published wetting, mostly read at second hand (Harding 1970, Ogino 1973, Li 1992, Gladkikh 2015, and others). Nearly all is of liquid drops, whose works were divided by 0.78, the median ratio of the liquids' measured tensions to the calculated surface energies. On 46 pairs, changes were 0.73 J/m² off, against 0.84 for predicting none, but changes of substrate alone were no better than predicting none, and Fe, Co and Ni on silica came out about 1 J/m² too low. So the least change is supported only for a change of metal. A single contact angle, fitted to all pairs, does better, at 0.60. Pairs that reacted in the laboratory were left out, though some are allowed here, such as Ti on MgO. The angle was not scored, and the height and the barrier are unchecked. Three pairs that were found later, on Y₂O₃ and BaTiO₃, were missed by 0.4 to 0.6 J/m², and leave those figures nearly as they are. Only 16 of the listed crystals were compared, so the rest are unchecked, as are films of Sb, Bi and compounds.", "properties": {"work of adhesion": {"bar": "missed, with an error in a change of 0.73 J/m² where at most 0.45 was allowed, and 73% of signs right where 80% were needed", "least_change_taken_as_resolved": "0.8 J/m²"}}, "failed": {"a work of adhesion's change between two substrates": "an error in a change of 0.68 J/m², against a bar of 0.45 and 0.60 for predicting no change"}}, "warnings": ["There is no Hubbard U, and no spin unless the metal is a magnet, so electrons that pass to the oxide's cations are poorly described."], "caution": "Some of these results are doubtful; see the notes after them.", "work_of_adhesion_J_per_m2": 1.39, "work_to_part_J_per_m2": 1.39, "work_to_part_before_sides_relax_J_per_m2": null, "work_to_part_by_PET_MAD_J_per_m2": null, "given_back_as_sides_relax_J_per_m2": null, "contact_angle_degrees": 123, "metal_surface_energy_J_per_m2": 3.08, "ceramic_surface_energy_mean_of_both_faces_J_per_m2": 1.16, "first_layer_above_highest_ceramic_atom_angstrom": 1.52, "first_layer_to_nearest_ceramic_atom": {"Rh–O": {"least_angstrom": 1.98, "mean_angstrom": 2.22, "film_atoms": 11, "film_atoms_near_the_least": 8, "near_means_within_angstrom": 0.35}, "Rh–Ti": {"least_angstrom": 2.4, "mean_angstrom": 3.04, "film_atoms": 11, "film_atoms_near_the_least": 3, "near_means_within_angstrom": 0.35}}, "in_the_top_angstrom_of_a_cell_of_the_bare_face": "1 O and 1 Ti", "area_angstrom2": 81.2, "film_principal_strains": [0.0494, -0.0199], "angle_as_laid_between_film_shortest_in_plane_bond_and_face_shortest_repeat_degrees": 17.3, "k_mesh": [3, 3, 1], "electron_barrier_with_HSE06_edges_eV": null, "ceramic_HSE06_gap_on_its_mesh_eV": 3.39, "barrier_range_over_the_middle_atoms_eV": null, "barrier_definition": "The bulk's HSE06 conduction edge, lined up on the electrostatic potential at the slab's middle atoms, less the slab's r²SCAN+rVV10 Fermi level. The range is the span of those atoms' line-ups. That span is between single sites of a thin, relaxed slab, and isn't the mean's error. In 173 test designs the innermost atoms alone moved the mean by at most about 0.25 eV.", "bulk_HSE06_and_r2SCAN_edges_seconds_on_16_CPUs": 7, "structure_relaxed_by_PET_MAD": {"cell_angstrom": [[0.0, -8.855, 0.0], [9.167, -2.952, 0.0], [0.0, 0.0, 27.267]], "elements": ["O", "O", "O", "O", "O", "O", "Ti", "Ti", "Ti", "Ti", "Ti", "Ti", "O", "O", "O", "O", "O", "O", "O", "O", "O", "O", "O", "O", "Ti", "Ti", "Ti", "Ti", "Ti", "Ti", "O", "O", "O", "O", "O", "O", "O", "O", "O", "O", "O", "O", "Ti", "Ti", "Ti", "Ti", "Ti", "Ti", "O", "O", "O", "O", "O", "O", "O", "O", "O", "O", "O", "O", "Ti", "Ti", "Ti", "Ti", "Ti", "Ti", "O", "O", "O", "O", "O", "O", "Rh", "Rh", "Rh", "Rh", "Rh", "Rh", "Rh", "Rh", "Rh", "Rh", "Rh", "Rh", "Rh", "Rh", "Rh", "Rh", "Rh", "Rh", "Rh", "Rh", "Rh", "Rh", "Rh", "Rh", "Rh", "Rh", "Rh", "Rh", "Rh", "Rh", "Rh", "Rh", "Rh", "Rh", "Rh", "Rh", "Rh", "Rh", "Rh", "Rh", "Rh", "Rh", "Rh", "Rh"], "positions_angstrom": [[1.616, -8.856, 5.5], [1.616, -5.904, 5.5], [6.199, -8.856, 5.5], [1.616, -2.952, 5.5], [6.199, -5.904, 5.5], [6.199, -2.952, 5.5], [2.113, -7.379, 6.474], [2.113, -4.427, 6.474], [6.697, -7.379, 6.474], [2.113, -1.476, 6.474], [6.697, -4.427, 6.474], [6.697, -10.331, 6.474], [3.302, -8.856, 7.274], [3.302, -5.904, 7.274], [7.886, -8.856, 7.274], [3.302, -2.952, 7.274], [7.886, -5.904, 7.274], [7.886, -2.952, 7.274], [0.923, -7.38, 7.854], [0.923, -4.428, 7.854], [5.506, -7.38, 7.854], [0.923, -1.476, 7.854], [5.506, -4.428, 7.854], [5.506, -10.331, 7.854], [4.449, -8.855, 8.718], [4.449, -5.903, 8.718], [9.032, -8.855, 8.718], [4.449, -2.951, 8.718], [9.032, -5.903, 8.718], [9.032, -2.951, 8.718], [3.686, -7.38, 9.639], [3.686, -4.428, 9.639], [8.27, -7.38, 9.639], [3.686, -1.476, 9.639], [8.27, -4.428, 9.639], [8.27, -10.331, 9.639], [1.396, -8.849, 10.236], [1.393, -5.905, 10.231], [5.984, -8.856, 10.21], [1.394, -2.946, 10.228], [5.979, -5.913, 10.214], [5.976, -2.955, 10.208], [2.21, -7.364, 11.086], [2.201, -4.411, 11.077], [6.818, -7.391, 11.066], [2.226, -1.46, 11.074], [6.802, -4.436, 11.035], [6.806, -10.331, 11.054], [3.29, -8.884, 11.972], [3.299, -5.913, 11.929], [7.878, -8.826, 11.941], [3.285, -2.96, 11.953], [7.867, -5.897, 11.935], [7.882, -2.94, 11.894], [1.068, -7.302, 12.622], [1.057, -4.376, 12.605], [5.668, -7.456, 12.602], [1.076, -1.42, 12.608], [5.677, -4.486, 12.582], [5.662, -10.392, 12.573], [4.529, -8.939, 13.314], [4.514, -5.988, 13.274], [9.062, -8.762, 13.354], [4.537, -3.051, 13.276], [9.084, -5.801, 13.295], [9.061, -2.858, 13.274], [3.826, -7.472, 14.264], [3.88, -4.526, 14.29], [8.423, -7.24, 14.389], [3.982, -1.627, 14.41], [8.354, -4.323, 14.25], [8.302, -10.247, 14.228], [3.604, -14.035, 16.214], [2.756, -11.36, 16.193], [1.936, -8.694, 16.233], [1.121, -14.892, 16.251], [6.963, -15.952, 16.14], [6.117, -13.28, 16.23], [5.283, -10.588, 16.14], [4.46, -16.744, 16.171], [0.32, -12.25, 16.168], [8.648, -12.534, 16.185], [7.808, -18.701, 16.162], [2.792, -15.792, 18.022], [1.956, -13.108, 18.011], [1.116, -10.503, 17.995], [0.287, -7.834, 18.013], [6.123, -17.703, 17.959], [5.326, -15.064, 17.988], [4.464, -12.335, 18.03], [3.618, -9.63, 18.026], [8.616, -16.944, 18.025], [7.776, -14.238, 18.032], [6.92, -11.497, 17.984], [3.619, -14.088, 19.873], [2.786, -11.405, 19.873], [1.953, -8.721, 19.873], [1.119, -14.894, 19.873], [6.953, -15.967, 19.873], [6.119, -13.283, 19.873], [5.286, -10.6, 19.873], [4.453, -16.772, 19.873], [0.286, -12.21, 19.873], [8.619, -12.478, 19.873], [7.786, -18.65, 19.873], [2.786, -15.833, 21.767], [1.953, -13.149, 21.767], [1.119, -10.466, 21.767], [0.286, -7.782, 21.767], [6.119, -17.711, 21.767], [5.286, -15.028, 21.767], [4.453, -12.344, 21.767], [3.619, -9.661, 21.767], [8.619, -16.906, 21.767], [7.786, -14.222, 21.767], [6.953, -11.539, 21.767]]}, "structure_relaxed_by_DFT": {"cell_angstrom": [[0.0, -8.855, 0.0], [9.167, -2.952, 0.0], [0.0, 0.0, 36.2]], "elements": ["O", "O", "O", "O", "O", "O", "Ti", "Ti", "Ti", "Ti", "Ti", "Ti", "O", "O", "O", "O", "O", "O", "O", "O", "O", "O", "O", "O", "Ti", "Ti", "Ti", "Ti", "Ti", "Ti", "O", "O", "O", "O", "O", "O", "O", "O", "O", "O", "O", "O", "Ti", "Ti", "Ti", "Ti", "Ti", "Ti", "O", "O", "O", "O", "O", "O", "O", "O", "O", "O", "O", "O", "Ti", "Ti", "Ti", "Ti", "Ti", "Ti", "O", "O", "O", "O", "O", "O", "O", "O", "O", "O", "O", "O", "Ti", "Ti", "Ti", "Ti", "Ti", "Ti", "O", "O", "O", "O", "O", "O", "O", "O", "O", "O", "O", "O", "Ti", "Ti", "Ti", "Ti", "Ti", "Ti", "O", "O", "O", "O", "O", "O", "O", "O", "O", "O", "O", "O", "Ti", "Ti", "Ti", "Ti", "Ti", "Ti", "O", "O", "O", "O", "O", "O", "O", "O", "O", "O", "O", "O", "Ti", "Ti", "Ti", "Ti", "Ti", "Ti", "O", "O", "O", "O", "O", "O", "Rh", "Rh", "Rh", "Rh", "Rh", "Rh", "Rh", "Rh", "Rh", "Rh", "Rh", "Rh", "Rh", "Rh", "Rh", "Rh", "Rh", "Rh", "Rh", "Rh", "Rh", "Rh", "Rh", "Rh", "Rh", "Rh", "Rh", "Rh", "Rh", "Rh", "Rh", "Rh", "Rh", "Rh", "Rh", "Rh", "Rh", "Rh", "Rh", "Rh", "Rh", "Rh", "Rh", "Rh"], "positions_angstrom": [[1.554, -8.846, 5.518], [1.553, -5.894, 5.518], [-3.048, -5.894, 5.521], [1.554, -2.942, 5.518], [-3.048, -2.942, 5.52], [-3.048, 0.01, 5.52], [2.054, -7.37, 6.492], [2.054, -4.418, 6.492], [-2.543, -4.418, 6.491], [2.054, -1.466, 6.492], [-2.543, -1.466, 6.491], [-2.543, 1.486, 6.491], [3.245, -8.846, 7.281], [3.245, -5.894, 7.281], [-1.342, -5.894, 7.271], [3.245, -2.942, 7.282], [-1.342, -2.942, 7.271], [-1.342, 0.01, 7.271], [0.802, -7.366, 17.062], [0.8, -4.415, 17.072], [-3.802, -4.418, 17.06], [0.806, -1.467, 17.075], [-3.8, -1.463, 17.06], [-3.789, 1.485, 17.071], [4.442, -8.831, 17.964], [4.396, -5.9, 17.967], [-0.16, -5.884, 17.901], [4.43, -2.934, 17.932], [-0.199, -2.95, 17.923], [-0.142, 0.014, 17.888], [3.544, -7.369, 18.842], [3.524, -4.42, 18.828], [-1.041, -4.416, 18.802], [3.519, -1.461, 18.803], [-1.043, -1.461, 18.804], [-1.03, 1.483, 18.793], [1.237, -8.817, 19.412], [1.245, -5.906, 19.424], [-3.344, -5.886, 19.388], [1.214, -2.939, 19.42], [-3.352, -2.945, 19.369], [-3.361, 0.0, 19.382], [2.13, -7.349, 20.343], [2.096, -4.426, 20.24], [-2.415, -4.47, 20.307], [2.111, -1.429, 20.194], [-2.498, -1.464, 20.14], [-2.311, 1.55, 20.265], [3.168, -8.889, 21.097], [3.129, -5.904, 21.168], [-1.437, -5.849, 21.05], [3.153, -2.923, 21.047], [-1.438, -2.938, 21.052], [-1.435, 0.004, 21.058], [0.976, -7.325, 21.846], [0.941, -4.345, 21.78], [-3.67, -4.453, 21.827], [0.941, -1.365, 21.778], [-3.639, -1.591, 21.753], [-3.632, 1.436, 21.679], [4.469, -8.928, 22.434], [4.342, -5.977, 22.638], [0.16, -5.787, 22.916], [4.486, -3.058, 22.266], [-0.158, -2.803, 22.333], [-0.26, 0.139, 22.504], [3.449, -7.638, 23.396], [3.585, -4.343, 23.306], [-0.793, -4.134, 23.572], [3.962, -1.649, 23.542], [-1.102, -1.4, 23.339], [-1.109, 1.672, 23.209], [0.791, -7.369, 12.462], [0.791, -4.417, 12.463], [-3.791, -4.418, 12.46], [0.791, -1.466, 12.463], [-3.791, -1.465, 12.461], [-3.792, 1.486, 12.46], [4.416, -8.848, 13.323], [4.416, -5.891, 13.32], [-0.162, -5.892, 13.346], [4.411, -2.94, 13.336], [-0.172, -2.94, 13.358], [-0.159, 0.008, 13.357], [3.562, -7.369, 14.236], [3.559, -4.418, 14.236], [-1.029, -4.418, 14.242], [3.56, -1.465, 14.237], [-1.029, -1.465, 14.24], [-1.026, 1.487, 14.242], [1.266, -8.846, 14.761], [1.266, -5.892, 14.758], [-3.319, -5.896, 14.76], [1.263, -2.94, 14.763], [-3.32, -2.942, 14.757], [-3.32, 0.014, 14.76], [2.167, -7.37, 15.642], [2.138, -4.416, 15.639], [-2.476, -4.417, 15.644], [2.152, -1.462, 15.66], [-2.478, -1.465, 15.656], [-2.454, 1.486, 15.646], [3.084, -8.842, 16.531], [3.077, -5.893, 16.532], [-1.501, -5.891, 16.53], [3.083, -2.944, 16.528], [-1.508, -2.94, 16.528], [-1.498, 0.008, 16.527], [0.856, -7.37, 7.874], [0.856, -4.418, 7.874], [-3.727, -4.418, 7.88], [0.856, -1.466, 7.874], [-3.727, -1.466, 7.88], [-3.727, 1.486, 7.88], [4.388, -8.846, 8.74], [4.388, -5.893, 8.739], [-0.198, -5.894, 8.724], [4.387, -2.942, 8.74], [-0.198, -2.941, 8.724], [-0.199, 0.01, 8.725], [3.57, -7.37, 9.627], [3.57, -4.418, 9.627], [-1.013, -4.418, 9.618], [3.57, -1.466, 9.627], [-1.013, -1.466, 9.619], [-1.013, 1.486, 9.618], [1.285, -8.846, 10.166], [1.285, -5.893, 10.166], [-3.293, -5.894, 10.168], [1.286, -2.942, 10.166], [-3.293, -2.941, 10.169], [-3.293, 0.01, 10.169], [2.104, -7.37, 11.061], [2.105, -4.416, 11.066], [-2.46, -4.417, 11.06], [2.106, -1.467, 11.068], [-2.458, -1.464, 11.068], [-2.458, 1.484, 11.066], [3.089, -8.845, 11.94], [3.09, -5.894, 11.939], [-1.489, -5.894, 11.941], [3.089, -2.942, 11.941], [-1.49, -2.942, 11.942], [-1.489, 0.011, 11.942], [3.755, -14.074, 25.116], [2.827, -11.26, 25.117], [2.037, -8.533, 25.049], [1.219, -14.818, 25.065], [7.039, -15.917, 25.122], [6.257, -13.233, 25.084], [5.4, -10.512, 25.084], [4.611, -16.641, 25.06], [0.439, -12.165, 25.097], [8.795, -12.424, 25.081], [7.878, -18.636, 25.152], [2.903, -15.722, 26.969], [2.061, -13.027, 26.939], [1.235, -10.387, 26.928], [0.414, -7.772, 26.938], [6.217, -17.634, 26.933], [5.427, -14.952, 26.939], [4.59, -12.303, 26.934], [3.719, -9.559, 26.953], [8.737, -16.873, 26.959], [7.894, -14.156, 26.972], [7.034, -11.452, 26.944], [3.736, -14.016, 28.803], [2.902, -11.332, 28.803], [2.069, -8.649, 28.803], [1.236, -14.821, 28.803], [7.069, -15.894, 28.803], [6.236, -13.211, 28.803], [5.402, -10.527, 28.803], [4.569, -16.699, 28.803], [0.402, -12.137, 28.803], [8.736, -12.406, 28.803], [7.902, -18.578, 28.803], [2.902, -15.76, 30.698], [2.069, -13.076, 30.698], [1.236, -10.393, 30.698], [0.402, -7.71, 30.698], [6.236, -17.638, 30.698], [5.402, -14.955, 30.698], [4.569, -12.272, 30.698], [3.736, -9.588, 30.698], [8.736, -16.833, 30.698], [7.902, -14.15, 30.698], [7.069, -11.466, 30.698]]}, "notes_on_the_results": {"warnings": ["The energies of rutile's (100) slabs converge slowly with their thickness, and no thicker one was tried under this film."], "why_null": "work_to_part_before_sides_relax_J_per_m2, work_to_part_by_PET_MAD_J_per_m2 and given_back_as_sides_relax_J_per_m2 weren't calculated for the slabs that give the work to part. Values of electron_barrier_with_HSE06_edges_eV and barrier_range_over_the_middle_atoms_eV that aren't known to be sound are left out."}, "run_times": ["search of a film's placings with PET-MAD (116 atoms): 107 s on 16 vCPUs (AMD EPYC).", "r²SCAN+rVV10 relaxation of a slab, 5 runs (44 to 116 atoms): 46 to 1,320 s each on 16 vCPUs (AMD EPYC, Intel Xeon).", "r²SCAN+rVV10 relaxation of a joined cell (188 atoms): 683 s on 32 vCPUs (Intel Xeon).", "r²SCAN+rVV10 relaxation of a bare slab, 2 runs (144 atoms): 61 to 243 s each on 16 vCPUs (AMD EPYC).", "r²SCAN+rVV10 relaxation of a bare film in the DFT code, 2 runs (44 atoms): 96 to 142 s each on 16 vCPUs (Intel Xeon)."]}